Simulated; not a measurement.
{"formula": "Cs2NaCrCl6", "space_group": "Fm-3m", "property": "band gap and magnetic moments under pressure", "method": {"name": "r²SCAN+U+rVV10 (U = 1 eV on Cr), from cells of slightly less and more volume with the shape and atoms relaxed, at 0 K", "program": "dft", "known_error": "In our tests of r²SCAN on nine mostly stiff crystals without moments, the gap's dE/d ln V was on average 1.0 eV from the measured one and its dE/dP 7 meV per GPa, though a soft crystal's error per GPa can be many times that, and those tests say nothing of a magnet's slopes."}, "notes": ["The remaining notes are on the crystal's structure and ground state.", "In our tests on five chlorides and bromides, the gap in r²SCAN with a U was up to 1.5 eV too narrow.", "r²SCAN+U+rVV10 can choose the wrong magnetic order, or give one to a crystal that really has none."], "structure": {"cell": {"a": 10.213}, "sites": [["Cs", "8c", 0.25, 0.25, 0.25], ["Na", "4a", 0, 0, 0], ["Cr", "4b", 0.5, 0.5, 0.5], ["Cl", "24e", 0.2683, 0, 0]], "relaxed_in": "r²SCAN+U+rVV10 (U = 1 eV on Cr)", "starting_structure": "a calculated one from the Materials Project"}, "values": {"gap_slope_with_pressure_meV_per_GPa": 46.4, "gap_slope_with_log_volume_eV": -1.27, "least_direct_gap_slope_with_log_volume_eV": -1.26, "log_moment_slope_with_log_volume": 0.1, "hydrostatic_bulk_modulus_GPa": 27.4}, "ground_state": {"method": "r²SCAN+U+rVV10", "program": "dft", "energy_above_hull_meV_per_atom": 0, "band_gap_eV": 2.78, "magnetic_order": "antiferromagnetic"}, "notes_on_the_results": {"notes": ["With 2% less and more volume (steps of 0.02 in ln V), and the shape and atoms relaxed, in the same magnetic order, the pressure changes by +0.58 and −0.52 GPa, which is a bulk modulus of 27.4 GPa.", "The r²SCAN+U+rVV10 gap changes by +25 meV when squeezed and by −25 meV when stretched, so dE/d ln V is −1.27 eV and dE/dP is 46.4 meV per GPa.", "The least direct gap changes by +24 meV when squeezed and by −27 meV when stretched, so its dE/d ln V is −1.26 eV and its dE/dP is 46.1 meV per GPa.", "The integral of the spin density's size, which is 0.35 μB per atom, changes by −0.20% when squeezed and by +0.20% when stretched, so d ln m/d ln V is 0.10.", "The remaining notes are on the crystal's structure and ground state.", "The spins lie 7.2 Å or more apart and hardly couple, so they would be paramagnetic at all but the lowest temperatures."]}, "run_times": {"this_property": ["r²SCAN+U+rVV10 relaxation in a fixed cell, 5 runs (20 atoms, 72 k-points, spin-polarised): from 15 s to 35 s (both of those: 1 step) on 16 vCPUs (Intel Xeon), summing to 2.0 min.", "r²SCAN+U+rVV10 single point with band energies, 3 runs (20 atoms, 72 k-points, bands at 21 k-points, spin-polarised): 17 to 28 s each on 16 vCPUs (Intel Xeon), summing to 72 s.", "Together these used 51 vCPU-minutes."]}}